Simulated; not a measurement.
{"formula": "BiB3S6", "space_group": "P1", "property": "elastic stiffness", "method": {"name": "r²SCAN, from the stresses under strains of about 1% with the atoms relaxed, at 0 K", "program": "dft", "known_error": "In our tests of r²SCAN on semiconductors and insulators without moments, the bulk modulus was typically 6% from the measured one (167 crystals), and the shear modulus 4%, mostly too high (57)."}, "notes": ["The constants are the independent ones, in Voigt's notation, with x along a and y in the plane of a and b.", "The first three moduli are a polycrystal's, as Hill's means of Reuss's and Voigt's bounds, and they give the sound speeds and the Debye temperature. The hydrostatic bulk modulus is a single crystal's, in the limit of zero pressure. The minimum conductivity is Cahill's estimate of what vibrations alone would carry in the same solid fully disordered, at high temperature, and isn't the crystal's.", "An elastically stable crystal can still have unstable vibrations.", "The values leave out spin–orbit coupling.", "The remaining notes are on the crystal's structure and ground state.", "Without spin–orbit coupling, the gap in r²SCAN of a compound of Pb, Bi or Po can be far wider than the real one, as it is in PbTe and Bi₂Te₃.", "With spin–orbit coupling a gap in r²SCAN is usually too narrow, so it needn't be nearer the real one than the gap without."], "caution": "Some of these results are doubtful; see the notes after them.", "structure": {"cell": {"a": 4.592, "b": 5.481, "c": 7.775, "alpha": 98.65, "beta": 92.38, "gamma": 114.33}, "sites": [["Bi", "1a", 0, 0, 0], ["B", "1a", 0.4475, 0.2428, 0.6632], ["B", "1a", 0.6951, 0.799, 0.5255], ["B", "1a", 1.0014, 0.3789, 0.3986], ["S", "1a", 0.0898, 0.0817, 0.461], ["S", "1a", 0.3509, 0.4125, 0.8664], ["S", "1a", 0.3748, 0.6493, 0.3341], ["S", "1a", 0.5479, 0.9527, 0.723], ["S", "1a", 0.7292, 0.2589, 0.1815], ["S", "1a", 0.8214, 0.5234, 0.5949]], "relaxed_in": "r²SCAN", "starting_structure": "a calculated one from the Open Quantum Materials Database"}, "values": {"bulk_modulus_GPa": 45.7, "shear_modulus_GPa": 33.4, "young_modulus_GPa": 80.5, "poisson_ratio": 0.21, "elastically_stable": true, "elastic_constants_GPa": {"C11": 84.1, "C12": 27.1, "C13": 28.8, "C22": 124, "C23": 4.3, "C33": 86.9, "C44": 11.7, "C55": 46.1, "C66": 67.3, "C14": -0.5, "C15": -0.3, "C16": 1.4, "C24": -8.5, "C25": 2.5, "C26": 3.3, "C34": 4.8, "C35": 0.7, "C36": 2.7, "C45": -4.1, "C46": 0.5, "C56": 0.9}, "density_g_per_cm3": 4.11, "hydrostatic_bulk_modulus_GPa": 45.3, "bulk_modulus_bounds_GPa": [45.3, 46.2], "shear_modulus_bounds_GPa": [26.0, 40.7], "universal_anisotropy_index": 2.8, "bulk_over_shear_modulus": 1.37, "young_moduli_along_x_y_z_GPa": [69.2, 109, 74.7], "linear_compressibilities_along_x_y_z_per_TPa": [6.81, 6.37, 8.9], "longitudinal_sound_speed_km_per_s": 4.68, "transverse_sound_speed_km_per_s": 2.85, "mean_sound_speed_km_per_s": 3.15, "debye_temperature_K": 361, "minimum_lattice_thermal_conductivity_W_per_m_K": 0.86}, "ground_state": {"method": "r²SCAN", "program": "dft", "energy_above_hull_meV_per_atom": 92, "magnetic_order": "none"}, "notes_on_the_results": {"notes": ["The crystal is so anisotropic that its polycrystal's shear modulus, and what follows from that, is only a rough guide."]}, "run_times": {"this_property": ["r²SCAN relaxation in a fixed cell for the elastic constants, 13 runs (10 atoms, 120 k-points): from 9 s (4 steps) to 25 s (7 steps) on 16 vCPUs, summing to 3.9 min."]}}